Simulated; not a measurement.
{"fragment": "CoCl2", "formula": "CoCl2", "covered_by": "C2H5*, 5 in the cell, or 5.5 a nm²", "face": "CoAl(110)", "about": "Part of a network of reactions for the thermal atomic layer deposition of CoAl on itself. The slab was cut from the crystal at rev-vdW-DF2's lattice (a = 2.839 Å), and is 6.2 Å thick, with its lowest 50% of atoms held and Al and Co outermost. It's the face that NiAl and RhAl have lowest in rev-vdW-DF2, and its surface energy is 5% above that of CoAl's own lowest, (210), at the middle of the film's range of chemical potentials. In rev-vdW-DF2's tests of this slab with Cl, CO and an adatom, a finer k-mesh than the energies' moved an energy of adsorption by up to 0.02 eV (0.8%), a wider cell (where the site was the same) by 0.006 eV (0.3%), and more held layers by 0.04 eV (1.9%), where the percentages are of those energies' mean size. The clean slab has no moment in rev-vdW-DF2, but r²SCAN+rVV10 has a magnetic state that is 41 meV an atom lower, which isn't used.", "method": "Plane-wave PAW DFT in our DFT code. rev-vdW-DF2 made the structures and vibrations, from starts that learned potentials proposed, and r²SCAN+rVV10, optB88-vdW and RPBE are single points on those structures. optB88-vdW is close kin to rev-vdW-DF2, so their agreement shows little. RPBE has no dispersion, so it binds large fragments too weakly, to the slab and to each other. A star marks what is adsorbed. Energies are electronic, with no zero-point energy unless they say so. PET-MAD ran with D3 dispersion. The slab is Al32Co32, with its lowest 32 atoms held, in a cell of 0.91 nm² by 22.5 Å, with a dipole correction. Its k-mesh is 2×2 shifted for structures and 3×3 shifted for energies, which are extrapolated from a Gaussian smearing of 0.2 eV. Each energy had a search for lower electronic states. rev-vdW-DF2's also tested for a magnet, and the other methods have spin only where it found one. In a bond or a structure the slab's atoms are marked (s) and the layer's (l), and z is from the slab's highest atom under the layer alone. Atoms count as bonded within 1.22 times the sum of their covalent radii plus 0.1 Å, and hollows of different stacking aren't told apart. Wavenumbers are with the slab held still, so by the reduced mass the stretch of a bond to one of its atoms is too low, by up to about half where that atom is much the lighter. The layer is held still too, so the stretch of a heavy atom's bond to one of its light atoms can be several times too low. The layer's copies are spectators, and whatever the equation names is added to them. Every structure has that same count, which stay whole on the slab but are arranged anew, and its energy is taken against the layer alone, as its own search arranged it, which needn't be the lowest way. What is added can squeeze the spectators into the rest of a small cell, which can cost more than on a wide face at this coverage. Only a metal atom that is added, bare or in a complex, may bond to spectators, and not if one of its ligands is their like. Any other bond to one counts as another species, and so as another step. Whether such a layer would form, or last at a process's temperature, isn't tested here.", "the_layer_alone_in_rev-vdW-DF2": {"copies_by_their_bonds": {"C to 1 Al and 2 Co; H to 1 Co": 3, "C to 1 Co": 1, "C to 1 Al and 1 Co": 1}}, "known_errors": ["Against 9 binding energies of H, O and small molecules on Ru, Rh and Ir, derived from measurements, the mean absolute error was 0.33 eV (29% of the mean size) in rev-vdW-DF2, 0.49 (43%) in r²SCAN+rVV10, 0.33 (29%) in optB88-vdW and 0.29 (25%) in RPBE. In rev-vdW-DF2, all of them were too strong. RPBE's error is mostly that of NH₃ and two alkanes, which it binds too weakly or not at all. In rev-vdW-DF2, 7 differences between them of over 0.2 eV (0.61 on average) were 25% off, and 100% had the right sign. So rev-vdW-DF2 missed our pass mark (0.2 eV and 25%, with differences under 50% off and 85% right in sign). Trends between faces are barely tested. No measured case had a halogen, a precursor or a large ligand, or was on Mo or a compound.", "In all 26 whole reactions that were checked against tabulated enthalpies (of metal halides, carbonyls and RuO₄), all four methods put the way from the gaseous precursor to the film too far uphill, by a mean 1.6 to 1.9 eV a molecule (47% to 57% of the mean size). Their spread doesn't show this error, and how it's shared among the steps is unknown.", "That check is of clean faces. Among spectators only two values were checked, water's binding among O on Ru and CO's barrier to burning among O on Rh (with 0.44 of a layer, against the measured 0.5), and the mean absolute error was 0.18 eV (20% of the mean size) in rev-vdW-DF2, 0.33 (37%) in r²SCAN+rVV10, 0.18 (21%) in optB88-vdW and 0.27 (30%) in RPBE. These are too few for a pass.", "A lower arrangement may exist. A fragment that is no step's reactant has seldom had such a start.", "Of 161 random states and tops on covered faces, a search twice as long from another seed found one lower by over 0.1 eV for 29 (18%), by 1.12 eV at most, and only a higher one for 25. It found one for 1 of the 2 that had none.", "In 14 random cases with no spin in the narrower cells, VASP's r²SCAN+rVV10 gave the saddles' heights over their two ends within 0.008 eV of this program's on average (1.0% of their mean size), and 0.04 eV at worst."], "search": "The learned potential PET-MAD relaxed 56 starts, and then 48 changes to the lowest. The starts brought the free molecule down onto the layer or into a hole in it, or took its poses from the clean face, so a lower form may lie behind a barrier. Some were set aside, as it broke up (2 starts); a spectator rose out of contact with the slab (2 starts). Another learned potential relaxed the lowest again. DFT relaxed 5 of the proposed structures.", "reaction": "CoCl2(g) → CoCl2*", "its_energy_eV": {"covered": {"rev-vdW-DF2": -1.86, "optB88-vdW": -1.9, "RPBE": -0.06, "range": "1.84 eV, 145% of their mean size (0.04 eV without RPBE)", "signs": "agree"}, "clean": {"rev-vdW-DF2": -3.05, "optB88-vdW": -2.95, "RPBE": -1.76}}, "rise_from_the_clean_face_eV": {"rev-vdW-DF2": 1.19, "optB88-vdW": 1.04, "RPBE": 1.7, "range": "0.66 eV, 50% of their mean size (0.15 eV without RPBE)", "signs": "agree"}, "entrance": "PET-MAD pressed the molecule through the layer onto the slab and lifted it off in several ways, and DFT relaxed only the highest point of the lowest one or two, with the height of its centre held and springs that keep its bonds from stretching far, which can raise it. A point whose layer then moved by over 0.8 Å is passed over, so the easiest way in may be lower. It lay 5.5 Å from the slab, and at -0.21 eV against the free molecule in rev-vdW-DF2. So no clear barrier over the gas was seen, but the potential may hide one further in. The layer moved by up to 0.6 Å in that relaxation, so a point further in may lie higher.", "in_rev-vdW-DF2": {"bonded": "Co to 2 Al and 1 Co; Cl to 1 Co", "bonded_on_the_clean_face": "Co to 2 Al and 2 Co; Cl to 1 Co (×2)", "bonds_to_the_slab_Å": {"Co1–Al(s)": [2.33, 2.39], "Co1–Co(s)": [2.43], "Cl2–Co(s)": [2.28]}, "own_bonds_Å": {"Co1–Cl2": 2.19, "Co1–Cl3": 2.18}, "bader_charge_e": -1.25, "bader_charges_e": {"Co1": -0.17, "Cl2": -0.51, "Cl3": -0.57}, "work_function_eV": {"the_layer_alone": 3.8, "with_it": 4.8}, "moment_of_the_cell_μB": 1.26, "wavenumbers_cm-1": "70 89 103 120 143 168 196 299 346", "to_the_nearest_spectators_Å": ["Co1–H(l) 2.33", "Co1–H(l) 2.40", "Cl2–H(l) 2.53"], "structure_Å": "Co1 0.00 0.00 1.69; Cl2 -1.83 1.11 2.16; Cl3 0.88 -0.19 3.67; Al(s) -0.60 -1.46 -0.10; Al(s) 1.04 0.99 -0.14; Co(s) -1.43 0.86 -0.07; H(l) 2.18 -0.82 1.71; H(l) -0.86 -2.04 2.63; H(l) -4.31 1.09 2.68"}, "doubts": ["Some of these results are doubtful; see the notes after them."], "notes_on_the_results": {"doubts": ["CoCl2* has a moment, but r²SCAN+rVV10 would make the whole slab a magnet. So that method ran without spin, and its energy includes rev-vdW-DF2's change with spin, of -0.13 eV.", "CoCl2* on the clean face has a moment, but r²SCAN+rVV10 would make the whole slab a magnet. So that method ran without spin, and its energy includes rev-vdW-DF2's change with spin, of -0.02 eV.", "On PET-MAD 13 of 112 starts of CoCl2* on the clean face broke up, so it may split as it lands. Its state is only the lowest that stayed whole."]}, "run_times": ["a search for a fragment's layers with the learned potential PET-MAD (134 atoms): 3,899 s on 16 vCPUs (AMD EPYC).", "anneals by molecular dynamics, and relaxations with a learned potential, and not DFT (99 atoms): 105 s on one shared H100.", "relaxations with a learned potential, and not DFT, 2 runs (99 to 102 atoms): 2 s each on one shared H100.", "rev-vdW-DF2 relaxation of a slab in our DFT code, 10 runs (99 to 102 atoms): 65 to 535 s each on 16 vCPUs (AMD EPYC, Intel Xeon).", "rev-vdW-DF2 single point on a slab in our DFT code, with a search for lower electronic states, 6 runs (99 to 102 atoms): 21 to 1,463 s each on 16 vCPUs (AMD EPYC, Intel Xeon).", "a search for a fragment's poses with the learned potential PET-MAD (67 atoms): 398 s on 16 vCPUs (Intel Xeon).", "a search for a fragment's poses among spectators with the learned potential PET-MAD (102 atoms): 1,381 s on 16 vCPUs (Intel Xeon).", "r²SCAN+rVV10 single point on a slab in our DFT code, with a search for lower electronic states, 4 runs (99 to 102 atoms): 80 to 638 s each on 16 vCPUs (AMD EPYC, Intel Xeon).", "optB88-vdW single point on a slab in our DFT code, with a search for lower electronic states, 2 runs (99 atoms): 58 to 116 s each on 16 vCPUs (Intel Xeon).", "RPBE single point on a slab in our DFT code, with a search for lower electronic states, 2 runs (99 atoms): 35 to 42 s each on 16 vCPUs (AMD EPYC, Intel Xeon).", "rev-vdW-DF2 single point on a slab in our DFT code, with a search for lower electronic states, 2 runs (102 atoms): 359 to 385 s each on 32 vCPUs (AMD EPYC).", "rev-vdW-DF2 force constants of an adsorbate by finite differences in our DFT code (102 atoms): 662 s on 16 vCPUs (Intel Xeon).", "optB88-vdW single point on a slab in our DFT code, with a search for lower electronic states, 2 runs (102 atoms): 125 to 310 s each on 32 vCPUs (AMD EPYC).", "RPBE single point on a slab in our DFT code, with a search for lower electronic states, 2 runs (102 atoms): 197 to 353 s each on 32 vCPUs (AMD EPYC, Intel Xeon).", "rev-vdW-DF2 relaxation with a molecule's height held in our DFT code, with the learned potential PET-MAD choosing the steps, 2 runs (102 atoms): 486 to 1,290 s each on 16 vCPUs (AMD EPYC, Intel Xeon)."]}